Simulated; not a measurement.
{"formula": "Zr6Fe2N", "space_group": "P2_1/c", "property": "altermagnetism and spin splitting", "method": {"name": "r²SCAN", "program": "dft", "known_error": "Its classing of a given order agreed with a second analysis for all 137 antiferromagnets in our tests, so it is as sure as the calculated order and structure."}, "notes": ["In the calculated order, spins are opposed in all of the Fe–Fe pairs at 3.96 Å and in none at 4.45 Å. The real crystal's pattern can be another.", "The remaining notes are on the crystal's structure and ground state.", "r²SCAN can give a metal moments that are too large, or that the real one lacks, and can choose the wrong order."], "structure": {"cell": {"a": 5.885, "b": 6.276, "c": 10.554, "beta": 122.37}, "sites": [["Zr", "4e", 0.1161, 0.0378, 0.2428], ["Zr", "4e", 0.235, 0.6838, 0.0594], ["Zr", "4e", 0.3742, 0.1783, 0.0596], ["Fe", "4e", 0.3068, 0.0985, 0.7616], ["N", "2a", 0, 0, 0]], "relaxed_in": "r²SCAN", "starting_structure": "a calculated one from the Alexandria database"}, "values": {"is_altermagnet": false, "largest_spin_moment_within_a_sphere_μB": 1.51, "best_other_order_less_best_altermagnet_meV_per_magnetic_atom": -38}, "ground_state": {"method": "r²SCAN", "program": "dft", "energy_above_hull_meV_per_atom": 100, "magnetic_order": "antiferromagnetic"}, "notes_on_the_results": {"notes": ["It isn't an altermagnet, since a translation takes one spin's atoms to the other's, which makes the two spins' bands the same at every k-point. Of the orders that were searched, the best altermagnet lies 38 meV per Fe higher. That compares the best order of each sort on the structure and k-points of the search's rougher runs, and so leaves out what each gains by relaxing."]}}